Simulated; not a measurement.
{"material": "amorphous SiO₂/largely crystalline HfO₂ with an oxide layer of 50% Ga and 50% Sn, at 3.6×10¹⁴ cations/cm²", "family": "thinner and thicker dipole layers between amorphous silica and largely crystalline hafnia", "design": {"dopant": "Sn", "codopant": "Ga", "share": 50, "cations": 4}, "added_cations_1e14_per_cm2": {"Ga": 1.81, "Sn": 1.81}, "method": "Learned potentials made this structure. NEP89 quenched the two films, and PET-MAD relaxed them, and then, with every mass set to 25 u, melted the middle of the stack at 5000 K, held it at 3200 K for 4.5 ps, cooled it to 1400 K in 9 ps and then to 100 K, and relaxed it. r²SCAN at 500 eV (PAW, Γ point, dipole correction) then relaxed it for up to 12 steps, towards 0.12 eV/Å. Atoms tagged 0 stayed where the potentials put them, and those tagged 2 moved as one body. The undoped stacks' and crystalline oxides' values were calculated beforehand in the DFT code, with the same PAW files. A threshold shift is the vacuum step of a blank, which is the same stack with a layer of HfO₂, less this stack's. The blank's layer has as many cations as this one. What HSE06 adds to the blank is taken from a blank with eight. No cell was tested for whether bonds still join the silica to the hafnia.", "check_against_measurements": "At this dose the method failed its check. With La, Al and Y, mean shifts from the blank were 0.165 V off, where predicting no shift gives 0.166, though the three came out in the measured order. From the stack with no layer, which wasn't the check's zero, they were 0.05 V off. The measured values were interpolated or scaled from other doses, and the other elements and quantities are unchecked at this one. No measured shift was compared for Ga. No measured shift was compared for Sn.", "limits": "There is no silicon channel, gate metal or fixed charge, and the layer was put at the interface by hand. The potentials have no explicit long-range electrostatics. PET-MAD's energies favour large dipoles more than r²SCAN's do, so it probably exaggerates differences between layers. The slab's free faces can set its gap. The melt's height is fixed by an assumed volume for each oxide, which the added thickness mostly repeats.", "note": "This is one small glass. Its step scatters from glass to glass by 0.6 to 1.2 V, depending on the layer, so only the mean of many is a prediction. A state's shares are as the DFT code divides it among the atoms, and another division would give other shares.", "zero_of_the_shifts": "The blank only adds HfO₂ to HfO₂, which should shift nothing, yet its vacuum step lies 0.21 ± 0.05 V from that of the stack with no layer, for an unknown cause. So the zero of these shifts is unsure by about that much, and those from the blank were mostly more negative than the measured ones.", "threshold_shift_of_all_cells_V": {"mean": 0.028, "standard_error": 0.079, "cells": 119, "mean_from_the_stack_with_no_layer": 0.277}, "left_out_of_the_mean_because": "the gap was under 0.2 eV", "r2SCAN": {"vacuum_step_hafnia_less_silica_eV": 0.696, "slab_gap_eV": 0.037, "highest_filled_state_shares": {"Si": 0.0, "O": 0.95, "Hf": 0.04, "Sn": 0.01, "Ga": 0.0}, "lowest_empty_state_shares": {"Si": 0.02, "O": 0.67, "Hf": 0.01, "Sn": 0.3, "Ga": 0.0}, "threshold_shift_V": -1.877, "largest_force_left_eV_per_angstrom": 0.113, "dopants": {"Ga": {"effective_coordination_number": 4.36, "oxygen_bond_angstrom": 1.866, "share_of_its_oxygens_on_Si": 0.25, "share_of_its_oxygens_on_Hf": 0.75}, "Sn": {"effective_coordination_number": 4.35, "oxygen_bond_angstrom": 2.011, "share_of_its_oxygens_on_Si": 0.56, "share_of_its_oxygens_on_Hf": 0.33}}, "Si_O_Si_bridges": 41, "oxygens_on_one_Si": 13, "O_O_bonds": 0}, "structure_from_the_learned_potentials": {"cell_angstrom": [10.5, 10.5, 28.0], "elements": "Si Si O O O Si O Si Si O O Si O O Si O O O O O O Si O O Si Si Si Si O O O Si O O O O Si O Si O O O O O Si O O O Si O O Si O Si O O Si O O O Si O Si O O O O O Si O Si O O O O Hf O Hf O Hf O O Hf O Hf Hf O O Hf O O O Hf O Hf O Hf O O O Hf O Hf O Hf Hf O Hf O O O O O O O O O O O O Hf O O O O Hf Hf O O Hf O O O Hf Hf Hf O Hf O O Hf O O O O Sn O Ga O Ga Sn O O O O", "tags": "01101100010001111011011010111101100111011111110010010011101000001100010021211111222212222112121221111122111221211121212122121212122221222111221111111111111", "positions_angstrom": [[5.265, 9.789, 6.323], [7.418, 5.834, 9.282], [1.029, 7.875, 14.65], [4.364, 3.748, 6.728], [8.448, 5.493, 10.467], [2.405, 3.966, 13.641], [2.082, 4.79, 7.378], [4.171, 7.804, 8.336], [0.012, 1.104, 7.05], [3.437, 9.496, 12.17], [4.382, 6.175, 8.056], [0.307, 8.926, 6.058], [2.952, 1.602, 7.533], [0.041, 1.346, 11.271], [0.063, 7.886, 10.967], [10.282, 2.375, 13.732], [4.992, 6.353, 11.878], [5.263, 8.869, 7.7], [10.152, 3.887, 11.506], [6.049, 8.896, 11.27], [6.665, 4.502, 8.848], [2.828, 9.432, 10.72], [1.81, 2.92, 9.271], [0.81, 10.486, 6.162], [7.437, 7.713, 14.85], [8.231, 9.89, 6.295], [10.271, 8.651, 14.049], [5.408, 7.509, 10.888], [3.905, 4.396, 13.18], [2.013, 1.805, 18.83], [0.596, 0.721, 8.548], [6.844, 9.638, 12.498], [1.914, 2.982, 12.425], [3.448, 6.298, 5.687], [4.139, 8.991, 5.397], [7.294, 8.38, 13.396], [4.224, 9.912, 13.594], [7.418, 2.432, 10.373], [2.056, 1.378, 8.866], [1.426, 8.701, 10.59], [9.404, 8.31, 9.873], [9.937, 10.15, 14.413], [6.287, 6.944, 9.675], [5.695, 0.016, 13.197], [10.0, 4.992, 10.391], [2.551, 3.163, 15.054], [1.498, 8.148, 5.267], [10.365, 4.466, 8.855], [0.333, 2.602, 12.261], [6.758, 9.815, 5.636], [2.825, 8.132, 7.478], [6.177, 3.234, 9.769], [8.307, 6.558, 8.148], [2.994, 7.885, 5.87], [3.977, 8.16, 9.97], [2.847, 0.295, 9.84], [5.209, 4.735, 12.318], [8.932, 0.849, 6.687], [10.099, 8.274, 12.453], [9.318, 9.075, 5.369], [3.603, 5.219, 6.948], [0.397, 2.699, 6.939], [4.455, 2.186, 7.334], [5.073, 0.924, 6.497], [5.22, 3.866, 10.923], [0.392, 6.32, 10.718], [5.297, 2.321, 8.733], [10.45, 8.149, 7.477], [1.056, 3.74, 8.048], [9.037, 5.174, 14.859], [9.045, 8.014, 8.306], [8.076, 9.159, 7.728], [2.104, 5.688, 22.673], [2.183, 9.758, 19.067], [9.099, 5.688, 22.67], [9.053, 8.818, 17.192], [8.33, 7.263, 18.13], [1.98, 8.432, 17.49], [5.514, 6.891, 18.068], [7.475, 0.78, 18.621], [9.093, 2.879, 22.729], [2.098, 0.438, 22.679], [0.35, 1.73, 22.307], [0.354, 0.476, 20.724], [9.581, 1.438, 15.329], [9.106, 9.567, 21.21], [9.104, 0.439, 22.681], [0.35, 3.202, 20.921], [3.852, 6.978, 22.305], [8.055, 0.013, 11.995], [1.985, 4.479, 19.045], [5.601, 8.128, 22.732], [7.273, 5.708, 18.587], [5.597, 0.438, 22.666], [0.229, 5.977, 15.271], [7.359, 0.471, 20.723], [2.102, 4.316, 21.202], [8.016, 2.492, 15.21], [0.799, 4.757, 16.81], [9.078, 1.848, 18.991], [3.798, 5.836, 18.532], [5.679, 9.967, 19.103], [9.097, 4.313, 21.204], [7.337, 5.724, 20.723], [0.383, 5.737, 18.58], [3.954, 0.473, 18.534], [5.479, 3.106, 15.471], [5.594, 4.318, 21.206], [2.104, 2.88, 22.73], [9.067, 9.703, 19.073], [2.102, 8.13, 22.731], [9.128, 4.814, 19.081], [3.282, 6.925, 16.724], [0.366, 1.981, 16.804], [7.356, 8.448, 20.92], [8.397, 0.269, 16.857], [5.597, 5.686, 22.684], [0.418, 9.762, 17.164], [3.839, 0.469, 20.718], [0.201, 7.229, 17.139], [5.602, 9.56, 21.202], [5.594, 2.878, 22.73], [2.062, 7.042, 18.942], [3.852, 8.445, 20.912], [6.578, 4.501, 13.083], [3.846, 1.729, 22.299], [2.079, 3.123, 17.277], [3.848, 3.192, 20.905], [4.449, 8.605, 14.49], [7.351, 6.978, 22.307], [0.354, 8.448, 20.91], [0.356, 5.726, 20.718], [7.344, 3.198, 20.911], [0.25, 0.806, 18.576], [0.354, 6.982, 22.301], [2.103, 9.566, 21.204], [3.856, 5.722, 20.721], [4.974, 7.957, 16.343], [6.507, 6.43, 15.116], [1.42, 5.194, 13.899], [7.347, 1.732, 22.301], [9.106, 8.128, 22.733], [5.541, 4.564, 19.152], [7.04, 4.476, 17.019], [9.105, 7.774, 15.014], [8.774, 0.897, 10.364], [3.83, 4.271, 17.3], [4.051, 2.035, 15.17], [3.443, 0.636, 14.227], [5.507, 3.422, 17.364], [7.237, 4.295, 14.966], [7.008, 8.667, 16.11], [5.77, 1.845, 18.269], [3.849, 9.423, 17.146], [3.539, 1.636, 16.905]]}, "structure_after_r2SCAN": {"cell_angstrom": [10.5, 10.5, 28.0], "elements": "Si Si O O O Si O Si Si O O Si O O Si O O O O O O Si O O Si Si Si Si O O O Si O O O O Si O Si O O O O O Si O O O Si O O Si O Si O O Si O O O Si O Si O O O O O Si O Si O O O O Hf O Hf O Hf O O Hf O Hf Hf O O Hf O O O Hf O Hf O Hf O O O Hf O Hf O Hf Hf O Hf O O O O O O O O O O O O Hf O O O O Hf Hf O O Hf O O O Hf Hf Hf O Hf O O Hf O O O O Sn O Ga O Ga Sn O O O O", "tags": "01101100010001111011011010111101100111011111110010010011101000001100010021211111222212222112121221111122111221211121212122121212122221222111221111111111111", "positions_angstrom": [[5.265, 9.789, 6.323], [7.405, 5.846, 9.277], [0.976, 8.016, 14.696], [4.364, 3.748, 6.728], [8.431, 5.514, 10.464], [2.349, 4.13, 13.604], [2.082, 4.79, 7.378], [4.171, 7.804, 8.336], [0.012, 1.104, 7.05], [3.453, 9.518, 12.127], [4.382, 6.175, 8.056], [0.307, 8.926, 6.058], [2.952, 1.602, 7.533], [0.1, 1.354, 11.317], [0.068, 7.886, 10.953], [10.274, 2.39, 13.733], [5.018, 6.474, 11.875], [5.263, 8.869, 7.7], [10.052, 3.839, 11.454], [6.066, 9.005, 11.125], [6.665, 4.502, 8.848], [2.822, 9.434, 10.699], [1.806, 2.917, 9.269], [0.81, 10.486, 6.162], [7.353, 7.749, 14.751], [8.231, 9.89, 6.295], [10.21, 8.709, 14.019], [5.426, 7.59, 10.848], [3.834, 4.596, 13.145], [1.903, 1.91, 18.767], [0.596, 0.721, 8.548], [6.819, 9.683, 12.412], [1.888, 3.138, 12.376], [3.448, 6.298, 5.687], [4.139, 8.991, 5.397], [7.211, 8.393, 13.279], [4.226, 10.012, 13.534], [7.292, 2.473, 10.482], [2.056, 1.378, 8.866], [1.432, 8.689, 10.557], [9.41, 8.318, 9.864], [9.791, 10.203, 14.312], [6.278, 6.963, 9.645], [5.699, 0.102, 13.092], [9.977, 5.004, 10.382], [2.483, 3.289, 14.985], [1.498, 8.148, 5.267], [10.365, 4.466, 8.855], [0.346, 2.667, 12.286], [6.758, 9.815, 5.636], [2.825, 8.132, 7.478], [6.093, 3.289, 9.784], [8.307, 6.558, 8.148], [2.994, 7.885, 5.87], [3.97, 8.177, 9.951], [2.845, 0.295, 9.821], [5.152, 4.846, 12.283], [8.932, 0.849, 6.687], [10.104, 8.278, 12.43], [9.318, 9.075, 5.369], [3.603, 5.219, 6.948], [0.397, 2.699, 6.939], [4.455, 2.186, 7.334], [5.073, 0.924, 6.497], [5.112, 3.985, 10.87], [0.386, 6.311, 10.717], [5.297, 2.321, 8.733], [10.45, 8.149, 7.477], [1.056, 3.74, 8.048], [8.967, 5.189, 14.814], [9.045, 8.014, 8.306], [8.076, 9.159, 7.728], [1.973, 5.776, 22.591], [2.024, 9.86, 18.957], [8.969, 5.776, 22.588], [8.912, 8.887, 17.136], [8.175, 7.357, 18.072], [1.84, 8.525, 17.383], [5.398, 6.974, 17.993], [7.331, 0.87, 18.571], [8.962, 2.966, 22.647], [1.968, 0.525, 22.597], [0.22, 1.817, 22.225], [0.224, 0.564, 20.642], [9.467, 1.437, 15.332], [8.975, 9.655, 21.128], [8.974, 0.527, 22.599], [0.219, 3.29, 20.839], [3.721, 7.065, 22.224], [8.099, -0.002, 11.938], [1.872, 4.576, 18.954], [5.47, 8.215, 22.651], [7.167, 5.78, 18.528], [5.466, 0.525, 22.584], [0.125, 6.064, 15.24], [7.229, 0.558, 20.641], [1.972, 4.403, 21.12], [7.947, 2.564, 14.933], [0.69, 4.859, 16.74], [8.964, 1.921, 18.888], [3.673, 5.924, 18.455], [5.554, 10.045, 18.996], [8.966, 4.401, 21.122], [7.207, 5.812, 20.641], [0.264, 5.83, 18.526], [3.821, 0.561, 18.464], [5.432, 3.137, 15.418], [5.464, 4.405, 21.124], [1.973, 2.968, 22.648], [8.926, 9.797, 18.968], [1.971, 8.218, 22.65], [9.009, 4.902, 18.989], [3.178, 7.024, 16.624], [0.251, 2.07, 16.737], [7.225, 8.536, 20.839], [8.234, 0.378, 16.747], [5.466, 5.773, 22.602], [0.272, 9.867, 17.052], [3.709, 0.556, 20.636], [0.037, 7.32, 17.086], [5.472, 9.647, 21.12], [5.463, 2.966, 22.648], [1.945, 7.138, 18.831], [3.722, 8.532, 20.831], [6.519, 4.516, 13.005], [3.716, 1.816, 22.217], [1.958, 3.22, 17.221], [3.718, 3.28, 20.823], [4.45, 8.723, 14.438], [7.22, 7.065, 22.226], [0.224, 8.536, 20.829], [0.225, 5.813, 20.636], [7.213, 3.286, 20.829], [0.162, 0.875, 18.522], [0.224, 7.069, 22.219], [1.972, 9.654, 21.122], [3.725, 5.809, 20.64], [4.859, 8.068, 16.326], [6.439, 6.457, 15.001], [1.31, 5.319, 13.828], [7.216, 1.819, 22.22], [8.976, 8.215, 22.651], [5.415, 4.647, 19.054], [6.958, 4.529, 16.943], [9.029, 7.788, 14.891], [8.782, 1.144, 10.535], [3.72, 4.36, 17.201], [3.948, 2.124, 15.117], [3.42, 0.759, 14.08], [5.396, 3.527, 17.332], [7.131, 4.393, 14.91], [6.948, 8.715, 15.997], [5.632, 1.937, 18.212], [3.715, 9.52, 17.064], [3.402, 1.71, 16.819]]}, "run_times": ["melt and quench of 2 cells with the learned potential PET-MAD, 64 runs (155 atoms): 1,915 to 4,981 s each on 4 vCPUs (AMD EPYC, Intel Xeon).", "r²SCAN relaxation, 128 runs (155 atoms): 108 to 999 s each on 16 vCPUs (AMD EPYC, Intel Xeon).", "HSE06 single point, 4 runs (155 atoms): 549 to 798 s each on 16 vCPUs (AMD EPYC, Intel Xeon)."]}